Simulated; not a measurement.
{"formula": "Cs6Br3ClF2", "space_group": "C2/m", "property": "spin–orbit splittings at the band edges", "method": {"name": "r²SCAN with spin–orbit coupling", "program": "dft", "known_error": "In our tests on 11 semiconductors with no atom heavier than tellurium, r²SCAN's split-off energies were typically 5% under the measured ones (in Carrier and Wei, arXiv:cond-mat/0403409), while its gaps are usually too narrow, and its spin splittings have had only one test against measurement (Sakano et al., arXiv:1205.3005)."}, "notes": ["The bands, and so the gap, were made self-consistent with spin–orbit coupling, with no atom moved.", "The crystal has an inversion, which with time reversal keeps every level twofold, so no band's spins are split.", "The remaining notes are on the crystal's structure and ground state.", "The gap of a halide in r²SCAN+rVV10 is typically 25 to 35% too narrow, by our tests."], "structure": {"cell": {"a": 8.167, "b": 14.095, "c": 8.357, "beta": 109.08}, "sites": [["Cs", "4i", 0.2075, 0, 0.7041], ["Cs", "8j", 0.2507, 0.3192, 0.7127], ["Br", "2a", 0, 0, 0], ["Br", "4g", 0, 0.3454, 0], ["Cl", "2d", 0, 0.5, 0.5], ["F", "4h", 0, 0.1694, 0.5]], "relaxed_in": "r²SCAN+rVV10", "starting_structure": "a calculated one from the Alexandria database"}, "values": {"r²SCAN_gap_without_the_coupling_eV": 5.02, "r²SCAN_gap_with_the_coupling_eV": 4.89, "valence_top_at": "Γ", "conduction_bottom_at": "Γ", "valence_spin_splitting_meV": 0, "valence_spin_splitting_coefficient_α_eV_Å": 0, "conduction_spin_splitting_meV": 0, "conduction_spin_splitting_coefficient_α_eV_Å": 0}, "ground_state": {"method": "r²SCAN+rVV10", "program": "dft", "energy_above_hull_meV_per_atom": 67, "magnetic_order": "none"}, "notes_on_the_results": {"notes": ["Without the coupling, neither edge is a threefold level that lies clear of the other bands, so no split-off energy is given."]}, "run_times": {"this_property": ["r²SCAN single point, 2 runs (12 atoms): 11 s (3×3×3 k-mesh) and 29 s (100 k-points) on 4 vCPUs (Intel Xeon).", "r²SCAN single point with band energies (12 atoms, 3×3×3 k-mesh, bands at 75 k-points): 13 s on 16 vCPUs (Intel Xeon).", "r²SCAN single point with band energies (12 atoms, 3×3×3 k-mesh, bands at 5 k-points): 13 s on 4 vCPUs (Intel Xeon).", "r²SCAN+SOC single point with band energies (12 atoms, 3×3×3 k-mesh, with a search for the band edges over many further k-points): 24 s on 16 vCPUs (Intel Xeon).", "Together these used 13 vCPU-minutes."]}}